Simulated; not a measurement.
{"formula": "Sr2Zn2Sb3", "space_group": "C2/m", "property": "core-level binding energy in X-ray photoemission", "of": {"line": "Zn 2p3/2"}, "method": {"name": "HSE06 without the valence electrons' spin–orbit coupling, with a core electron taken out of one atom in a supercell of 42 atoms, and the valence electrons relaxed (ΔSCF)", "program": "dft", "known_error": "In our tests without moments, this calculation in HSE06 put 15 measured lines of elements past Ti too low by 0.4 to 2.8 eV, so only differences between one element's crystals should be set against measurements."}, "notes": ["The hole leaves the supercell charged. The DFT code adds 0.13 eV for its periodic images, with the electrons' permittivity of 12.9 to 16.6 that it gives in r²SCAN.", "Counted from the valence band's top, an energy tells as much of that top as of the atom's charge, and a spectrum that is counted from the Fermi level would lie higher.", "If the valence band's top is mainly of the p states of Sb, spin–orbit coupling would raise it, and the energy with it, by tenths of an eV.", "The sites of Zn are numbered as the structure lists them, and a value without a site is the mean over its atoms.", "The energies are the calculation's own, with no measured line to set their scale. In the supercell, the DFT code's search for a lower state of the electrons was off. Satellites, vibrations and surfaces are left out.", "The remaining notes are on the crystal's structure and ground state.", "The ground state's two gaps alone don't show whether spin–orbit coupling has inverted the bands."], "caution": "The crystal's structure or ground state is in some doubt; see the notes after the results.", "values": {"binding_energy_from_the_valence_band_top_eV": 1019.43, "binding_energy_from_the_valence_band_top_by_site_eV": {"Zn1": 1019.38, "Zn2": 1019.48}, "counted_from": "the valence band's top"}, "structure": {"cell": {"a": 17.222, "b": 4.567, "c": 12.651, "beta": 126.65}, "sites": [["Sr", "4i", 0.1003, 0, 0.4426], ["Sr", "4i", 0.2384, 0, 0.8426], ["Zn", "4i", 0.0924, 0, 0.154], ["Zn", "4i", 0.4611, 0, 0.1914], ["Sb", "4i", 0.1068, 0, 0.9535], ["Sb", "4i", 0.3453, 0, 0.6989], ["Sb", "4i", 0.4162, 0, 0.3673]], "relaxed_in": "r²SCAN+rVV10", "starting_structure": "a calculated one, made by putting other elements into a structure from the Materials Project or the Crystallography Open Database and relaxing it with the learned potential PET-OMat"}, "ground_state": {"method": "r²SCAN+rVV10", "program": "dft", "energy_above_hull_meV_per_atom": 0, "magnetic_order": "none"}, "notes_on_the_results": {"notes": ["The same calculation in plain r²SCAN gives a mean of 1024.85 eV. Part of that difference is the core's own, and alike in all of the element's crystals.", "The energies include +0.36 eV, by which a finer search of the k-points moves their zero in the ground state's own functional.", "The remaining notes are on the crystal's structure and ground state.", "In r²SCAN+rVV10, a gap as narrow as this crystal's is often half the real one, or less."]}, "run_times": {"this_property": ["HSE06 single point (14 atoms, 20 k-points): 21 s on 16 vCPUs (AMD EPYC).", "r²SCAN DFPT permittivity and Born charges with their ground state (14 atoms, 80 k-points, 135-point k-mesh for the density and further k-points of its own for the field's response): 5.0 min on 16 vCPUs (Intel Xeon).", "pydefect, image-charge correction: 2 s on 4 vCPUs (AMD EPYC).", "HSE06 ΔSCF core-level binding energy from a ground state and a spin-polarised core-hole run, 2 runs (42 atoms, 9 k-points): 27 to 55 min each on 32 vCPUs.", "r²SCAN+rVV10 single point (14 atoms, 27 k-points): 30 s on 4 vCPUs (Intel Xeon).", "r²SCAN single point (14 atoms, 27 k-points): 22 s on 4 vCPUs (Intel Xeon).", "r²SCAN ΔSCF core-level binding energy from a ground state and a spin-polarised core-hole run, 2 runs (42 atoms, 9 k-points): 74 to 97 s each on 16 vCPUs.", "Together these used 46 vCPU-hours."]}}